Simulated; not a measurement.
{"material": "amorphous SiO₂/largely crystalline HfO₂ with an oxide layer of 50% Rb and 50% Tb", "family": "dipole layers between amorphous silica and largely crystalline hafnia", "design": {"dopant": "Rb", "codopant": "Tb", "share": 50}, "added_cations_1e14_per_cm2": {"Rb": 3.63, "Tb": 3.63}, "method": "Learned potentials made this structure. NEP89 quenched the two films, and PET-MAD relaxed them, and then, with every mass set to 25 u, melted the middle of the stack at 5000 K, held it at 3200 K for 4.5 ps, cooled it to 1400 K in 9 ps and then to 100 K, and relaxed it. r²SCAN in our DFT code at 500 eV (PAW, Γ point, dipole correction) then relaxed it for up to 12 steps, towards 0.12 eV/Å. Atoms tagged 0 stayed where the potentials put them, and those tagged 2 moved as one body. The undoped stacks' and crystalline oxides' values were calculated beforehand in our DFT code, with the same PAW files. A threshold shift is the vacuum step of a blank, which is the same stack with a layer of HfO₂, less this stack's. The learned potential is poor for open 4f shells, so it melted Y in place of Tb, and only the DFT relaxation tells the two apart. There Tb is trivalent, with its 4f electrons held in the core, so their levels are left out of the gap.", "check_against_measurements": "This method missed its check: for six elements, differences between mean shifts were 0.32 V off, where 0.25 was allowed and predicting no change gives 0.44. That supports a large change's direction, and not its size. The other quantities are unchecked. No measured shift was compared for Rb. No measured shift was compared for Tb.", "limits": "There is no silicon channel, gate metal or fixed charge, and the layer was put at the interface by hand. The potentials have no explicit long-range electrostatics. PET-MAD's energies favour large dipoles more than r²SCAN's do, so it probably exaggerates differences between layers. The slab's free faces can set its gap. The melt's height is fixed by an assumed volume for each oxide, which the added thickness mostly repeats.", "note": "This is one small glass. Its step scatters from glass to glass by 0.6 to 1.2 V, depending on the layer, so only the mean of many is a prediction. A state's shares are as our DFT code divides it among the atoms, and another division would give other shares.", "caution": "Some of these results are doubtful; see the notes after them.", "zero_of_the_shifts": "The blank only adds HfO₂ to HfO₂, which should shift nothing, yet its vacuum step lies 0.26 ± 0.05 V from that of the stack with no layer, for an unknown cause. So the zero of these shifts is unsure by about that much, and those from the blank were mostly more negative than the measured ones.", "threshold_shift_of_all_cells_V": {"mean": -1.155, "standard_error": 0.095, "cells": 125, "mean_from_the_stack_with_no_layer": -0.887}, "r2SCAN": {"vacuum_step_hafnia_less_silica_eV": -0.083, "slab_gap_eV": 3.922, "highest_filled_state_shares": {"O": 0.94, "Si": 0.0, "Hf": 0.03, "Rb": 0.01, "Tb": 0.02}, "lowest_empty_state_shares": {"O": 0.67, "Si": 0.2, "Hf": 0.02, "Rb": 0.05, "Tb": 0.06}, "threshold_shift_V": -0.916, "largest_force_left_eV_per_angstrom": 0.417, "dopants": {"Rb": {"effective_coordination_number": 6.04, "oxygen_bond_angstrom": 2.892, "share_of_its_oxygens_on_Si": 0.41, "share_of_its_oxygens_on_Hf": 0.55}, "Tb": {"effective_coordination_number": 4.7, "oxygen_bond_angstrom": 2.23, "share_of_its_oxygens_on_Si": 0.44, "share_of_its_oxygens_on_Hf": 0.5}}, "Si_O_Si_bridges": 44, "oxygens_on_one_Si": 7, "O_O_bonds": 0}, "structure_from_the_learned_potentials": {"cell_angstrom": [10.5, 10.5, 30.0], "elements": "O O Si Si Si Si O Si O O O Si O O O O O O O O Si Si Si Si O O O O O O O Si O O O O O O Si O Si O O O Si Si Si Si O O Si Si Si O O O Si O O O O O O Si Si Si O O O O O O Hf O O O Hf O Hf O O Hf Hf O Hf O O O O Hf O Hf Hf O O O O O O O O O O O O O O O O Hf O O Hf Hf O Hf O O O O Hf Hf Hf O Hf Hf Hf Hf O O O O O O Hf O O O O Hf Hf O O Hf Rb Tb Tb Rb Tb Rb O O Tb Rb O O O O O O", "tags": "0100001111100111010100100100001000100110110110111110111110110001001100001121112222212221222111221122212121111112122221121212122112112221121121211111111111111111", "positions_angstrom": [[1.488, 1.186, 7.247], [3.544, 1.457, 10.092], [5.208, 3.607, 6.591], [2.001, 6.512, 8.812], [0.108, 1.765, 7.942], [2.524, 10.424, 7.021], [8.645, 2.464, 10.883], [6.255, 10.157, 14.481], [2.985, 3.636, 11.462], [5.379, 10.136, 13.02], [5.292, 2.32, 11.757], [10.142, 4.735, 8.242], [2.964, 9.984, 8.54], [8.92, 7.756, 10.573], [4.65, 9.547, 10.544], [6.983, 8.705, 14.544], [0.076, 7.246, 5.448], [7.161, 9.628, 11.162], [6.92, 10.474, 6.46], [6.311, 6.19, 14.663], [5.449, 0.636, 6.794], [6.545, 5.991, 6.733], [3.794, 5.026, 11.656], [3.738, 6.014, 6.456], [5.057, 3.62, 8.208], [6.72, 4.165, 10.556], [7.717, 6.801, 5.977], [5.443, 2.107, 6.114], [2.614, 6.814, 5.624], [1.752, 9.341, 6.09], [2.124, 7.25, 10.249], [5.653, 4.68, 9.271], [9.348, 0.839, 7.433], [1.266, 7.563, 7.816], [5.842, 7.696, 12.349], [9.539, 5.99, 7.421], [3.376, 6.123, 8.041], [2.384, 8.636, 12.744], [8.442, 4.036, 10.639], [9.103, 8.836, 6.563], [5.72, 9.204, 11.715], [0.293, 1.797, 9.572], [10.342, 3.314, 7.461], [7.387, 0.768, 14.471], [6.11, 3.622, 12.196], [9.23, 7.217, 6.377], [3.657, 2.145, 11.536], [6.803, 7.319, 13.682], [4.507, 5.316, 10.217], [8.881, 4.401, 9.171], [9.947, 1.412, 10.93], [4.172, 0.146, 9.419], [1.926, 7.376, 11.89], [7.414, 3.542, 13.031], [9.1, 5.185, 11.55], [0.353, 7.009, 12.235], [9.299, 6.794, 11.847], [7.96, 9.428, 8.657], [10.428, 1.634, 12.434], [9.525, 10.365, 10.634], [6.523, 4.466, 6.165], [3.907, 4.44, 6.028], [3.986, 0.092, 6.274], [8.413, 9.278, 10.213], [1.427, 7.761, 6.2], [8.323, 10.082, 7.231], [5.05, 4.741, 12.653], [2.828, 6.074, 12.36], [5.176, 6.732, 6.266], [1.083, 5.178, 8.852], [6.45, 5.825, 8.384], [5.37, 0.556, 8.413], [7.835, 1.684, 20.322], [2.206, 5.892, 20.932], [7.516, 4.269, 22.73], [1.117, 3.176, 16.945], [3.938, 6.971, 20.415], [9.224, 5.524, 20.872], [7.517, 8.05, 24.109], [0.521, 6.803, 22.527], [4.016, 4.274, 22.739], [5.767, 5.385, 23.013], [4.014, 8.052, 24.115], [2.253, 0.468, 20.917], [5.767, 0.141, 23.022], [0.516, 4.273, 22.739], [9.266, 1.504, 24.502], [6.147, 4.891, 18.157], [2.265, 1.508, 24.509], [4.016, 2.804, 24.133], [5.766, 1.506, 24.499], [0.42, 6.294, 20.042], [7.284, 9.079, 20.152], [3.106, 2.993, 20.351], [2.266, 9.201, 24.546], [2.266, 3.953, 24.552], [4.5, 7.816, 16.64], [9.166, 2.987, 15.837], [9.263, 3.949, 24.551], [0.519, 9.527, 22.729], [4.009, 1.555, 22.546], [7.998, 7.416, 19.287], [2.265, 6.758, 24.492], [1.761, 9.969, 17.554], [7.515, 1.551, 22.544], [3.667, 5.781, 18.758], [0.785, 1.396, 18.95], [5.512, 8.106, 19.97], [5.603, 5.421, 20.754], [7.59, 5.591, 19.603], [8.328, 1.959, 18.435], [4.004, 6.803, 22.529], [1.391, 9.717, 19.453], [0.518, 8.051, 24.114], [5.768, 9.197, 24.541], [2.266, 0.147, 23.027], [7.516, 9.524, 22.723], [3.893, 0.766, 18.542], [3.668, 3.302, 17.71], [4.014, 9.528, 22.729], [2.309, 1.501, 17.349], [0.516, 2.804, 24.134], [4.183, 1.278, 20.452], [9.267, 6.754, 24.481], [0.911, 2.539, 20.56], [9.266, 5.384, 23.013], [2.266, 5.391, 23.018], [4.696, 4.073, 19.33], [5.885, 0.157, 20.932], [5.769, 3.95, 24.552], [5.861, 2.562, 20.019], [8.783, 10.466, 20.762], [5.764, 6.756, 24.48], [0.518, 1.556, 22.546], [7.516, 2.802, 24.13], [8.809, 4.92, 18.2], [3.016, 8.564, 19.626], [9.265, 9.194, 24.539], [2.876, 5.4, 15.948], [9.664, 3.216, 17.74], [9.268, 0.141, 23.022], [0.769, 4.146, 19.376], [7.514, 6.797, 22.525], [2.107, 4.827, 17.651], [6.266, 2.135, 16.77], [3.247, 10.304, 14.043], [4.966, 5.864, 16.386], [1.693, 3.51, 14.161], [8.828, 2.185, 13.943], [8.754, 7.827, 16.793], [8.328, 7.088, 13.097], [0.894, 6.362, 18.055], [4.784, 9.272, 18.061], [1.757, 7.839, 15.848], [3.004, 1.379, 12.725], [5.044, 10.387, 15.503], [0.166, 8.278, 19.869], [2.378, 1.09, 15.475], [9.414, 2.736, 20.758], [6.889, 9.888, 18.471]]}, "structure_after_r2SCAN": {"cell_angstrom": [10.5, 10.5, 30.0], "elements": "O O Si Si Si Si O Si O O O Si O O O O O O O O Si Si Si Si O O O O O O O Si O O O O O O Si O Si O O O Si Si Si Si O O Si Si Si O O O Si O O O O O O Si Si Si O O O O O O Hf O O O Hf O Hf O O Hf Hf O Hf O O O O Hf O Hf Hf O O O O O O O O O O O O O O O O Hf O O Hf Hf O Hf O O O O Hf Hf Hf O Hf Hf Hf Hf O O O O O O Hf O O O O Hf Hf O O Hf Rb Tb Tb Rb Tb Rb O O Tb Rb O O O O O O", "tags": "0100001111100111010100100100001000100110110110111110111110110001001100001121112222212221222111221122212121111112122221121212122112112221121121211111111111111111", "positions_angstrom": [[1.488, 1.186, 7.247], [3.542, 1.446, 10.084], [5.208, 3.607, 6.591], [2.001, 6.512, 8.812], [0.108, 1.765, 7.942], [2.524, 10.424, 7.021], [8.622, 2.363, 10.698], [6.251, 10.197, 14.423], [3.037, 3.521, 11.466], [5.342, 10.101, 13.016], [5.336, 2.208, 11.747], [10.142, 4.735, 8.242], [2.964, 9.984, 8.54], [8.836, 7.729, 10.616], [4.649, 9.538, 10.517], [6.904, 8.699, 14.511], [0.076, 7.246, 5.448], [7.155, 9.69, 11.153], [6.92, 10.474, 6.46], [5.866, 6.312, 14.561], [5.449, 0.636, 6.794], [6.545, 5.991, 6.733], [3.799, 4.933, 11.645], [3.738, 6.014, 6.456], [5.057, 3.62, 8.208], [6.708, 4.11, 10.484], [7.717, 6.801, 5.977], [5.443, 2.107, 6.114], [2.614, 6.814, 5.624], [1.752, 9.341, 6.09], [2.087, 7.222, 10.255], [5.653, 4.68, 9.271], [9.348, 0.839, 7.433], [1.266, 7.563, 7.816], [5.825, 7.701, 12.247], [9.539, 5.99, 7.421], [3.376, 6.123, 8.041], [2.326, 8.518, 12.736], [8.439, 3.958, 10.654], [9.103, 8.836, 6.563], [5.715, 9.226, 11.688], [0.339, 1.757, 9.549], [10.342, 3.314, 7.461], [7.445, 0.732, 14.332], [6.138, 3.54, 12.078], [9.23, 7.217, 6.377], [3.689, 2.014, 11.58], [6.667, 7.317, 13.652], [4.501, 5.29, 10.22], [8.902, 4.414, 9.201], [9.948, 1.373, 10.87], [4.172, 0.146, 9.419], [1.869, 7.27, 11.887], [7.522, 3.5, 12.777], [9.092, 5.138, 11.541], [0.282, 6.95, 12.24], [9.212, 6.735, 11.87], [7.96, 9.428, 8.657], [10.441, 1.691, 12.341], [9.566, 10.307, 10.61], [6.523, 4.466, 6.165], [3.907, 4.44, 6.028], [3.986, 0.092, 6.274], [8.399, 9.266, 10.221], [1.427, 7.761, 6.2], [8.323, 10.082, 7.231], [5.083, 4.63, 12.614], [2.782, 5.955, 12.311], [5.176, 6.732, 6.266], [1.083, 5.178, 8.852], [6.45, 5.825, 8.384], [5.37, 0.556, 8.413], [6.904, 1.552, 19.538], [1.338, 6.059, 20.409], [6.626, 4.401, 22.252], [0.351, 3.222, 16.398], [3.102, 7.048, 19.908], [8.381, 5.628, 20.435], [6.627, 8.182, 23.63], [-0.369, 6.936, 22.049], [3.126, 4.407, 22.261], [4.877, 5.518, 22.535], [3.124, 8.185, 23.636], [1.379, 0.61, 20.453], [4.877, 0.274, 22.543], [-0.374, 4.406, 22.261], [8.376, 1.636, 24.023], [5.342, 5.122, 17.674], [1.375, 1.641, 24.031], [3.126, 2.937, 23.654], [4.876, 1.638, 24.021], [-0.447, 6.372, 19.497], [6.505, 9.081, 20.007], [2.315, 3.14, 19.852], [1.376, 9.333, 24.067], [1.376, 4.086, 24.074], [3.58, 8.352, 15.94], [8.427, 3.37, 15.6], [8.373, 4.082, 24.072], [-0.371, 9.66, 22.251], [3.119, 1.688, 22.068], [7.328, 7.623, 18.914], [1.375, 6.891, 24.014], [0.63, 10.096, 17.013], [6.625, 1.684, 22.066], [2.861, 5.886, 18.226], [-0.013, 1.528, 18.472], [4.798, 8.097, 19.392], [4.736, 5.497, 20.279], [6.759, 5.804, 19.171], [7.408, 2.001, 17.703], [3.114, 6.936, 22.05], [0.701, 9.794, 18.938], [-0.372, 8.183, 23.636], [4.878, 9.329, 24.062], [1.376, 0.279, 22.548], [6.626, 9.656, 22.244], [2.932, 0.724, 18.162], [2.868, 3.349, 17.229], [3.124, 9.66, 22.251], [1.514, 1.58, 16.91], [-0.374, 2.936, 23.655], [3.308, 1.42, 20.022], [8.377, 6.886, 24.003], [0.06, 2.613, 20.108], [8.376, 5.517, 22.535], [1.376, 5.523, 22.54], [3.933, 4.156, 18.785], [4.942, 0.191, 20.477], [4.879, 4.083, 24.073], [5.025, 2.574, 19.42], [7.992, 10.526, 20.391], [4.874, 6.889, 24.001], [-0.372, 1.688, 22.068], [6.626, 2.934, 23.651], [8.029, 5.018, 17.932], [2.327, 8.668, 19.052], [8.375, 9.327, 24.061], [2.191, 5.581, 15.496], [8.89, 3.312, 17.522], [8.378, 0.273, 22.544], [0.014, 4.234, 18.892], [6.624, 6.93, 22.047], [1.315, 4.914, 17.125], [5.705, 2.88, 15.804], [3.206, 10.008, 14.192], [4.158, 6.298, 16.018], [1.618, 3.417, 13.816], [8.858, 2.228, 13.954], [8.366, 9.34, 16.96], [8.202, 6.972, 13.115], [0.088, 6.421, 17.525], [4.24, 9.538, 17.665], [0.631, 7.909, 15.246], [3.094, 1.201, 12.757], [5.116, 10.525, 15.508], [-0.533, 8.387, 19.374], [2.019, 0.983, 15.177], [8.56, 2.718, 19.894], [6.283, 10.239, 18.421]]}, "notes_on_the_results": {"known_limit": "Where our DFT code holds a lanthanide's 4f shell in the core, it uses pslibrary's PAW files with an added f projector. That projector was set by agreement with VASP, so a repeat in VASP isn't wholly independent. "}, "run_times": ["melt and quench of 2 cells with the learned potential PET-MAD, 64 runs (160 atoms): 2,003 to 4,885 s each on 4 vCPUs (AMD EPYC, Intel Xeon).", "r²SCAN relaxation in our DFT code, 125 runs (160 atoms): 117 to 984 s each on 16 vCPUs (AMD EPYC, Intel Xeon).", "HSE06 single point in our DFT code, 4 runs (160 atoms): 508 to 634 s each on 16 vCPUs (AMD EPYC)."]}